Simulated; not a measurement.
{"material": "amorphous Hf₃₁La₂₄Sr₂₄Al₂₁ oxide", "family": "amorphous high-κ oxides", "design": {"base": "Hf", "second": "Al", "second_percent": 21, "third": "Sr", "third_percent": 24, "fourth": "La", "fourth_percent": 24, "nitrogen": 0}, "nominal_atomic_percent": {"Al": 8.28, "Hf": 12.23, "La": 9.47, "O": 60.55, "Sr": 9.47}, "method": "One cell of this glass, which learned potentials quenched from the melt and DFT then relaxed. One cell's values scatter about the glass's. Springs kept the hot anions from pairing. So fast a quench leaves more disorder than a real glass has, and the composition may really crystallise or unmix. VASP then calculated the cells in r²SCAN+rVV10 at one k-point, without spin. A learned potential proposes how the ions follow a strain or a field, and directions in which it slides are pinned. That can leave one cell's modulus a fifth too high. The moduli are Voigt's averages, an upper bound. Neighbours are counted within 1.32 times the cation's usual distance to its three nearest anions, and their means are over the cations. The mean bond length averages each kind of bond's median. The formation energy is from the elements' crystals and molecules, with no correction. The electrons' responses are plain r²SCAN's. The spectrum is of independent electrons on a finer mesh, with the empty bands raised by HSE06's shift. Tauc's line is fitted where α is 30,000 to 200,000 per cm, and no gap is given where it ends well below the cells' lowest transitions. The index is at 633 nm, from ε∞ in a finite field, with that spectrum's dispersion.", "check_against_measurements": {"summary": "Against measurements on dense films and bulk glasses of oxides and oxynitrides, this method's mean error, and its root-mean-square error in a change, were: density 1% low and 5% (45 cases); Young's modulus 18% low and 21% (29 cases); index 1% high and 3% (34 cases); dielectric constant κ 3% low and 37% (76 cases); Tauc gap 13% low and 23% (31 cases, and 1 with no value). Over amorphous materials of all sorts, they were 1% high and 2% for 50 bond lengths, and 1% high and 13% for 53 coordination numbers. No formation energy or thermal conductivity was compared.", "properties": {"density": {"bar": "met", "least_change_taken_as_resolved": "12%"}, "Young's modulus": {"bar": "missed, with an error in a change of 21% (23% among films), against a bar of 11% and 64% for predicting no change", "least_change_taken_as_resolved": "26%"}, "refractive index": {"bar": "missed, with an error in a change of 4.1% among films, against a bar of 3.5% and 19% for predicting no change", "least_change_taken_as_resolved": "7%"}, "dielectric constant κ": {"bar": "missed, with an error in a change of 37% (45% among films), against a bar of 15% and 90% for predicting no change", "least_change_taken_as_resolved": "57%"}, "Tauc gap": {"bar": "missed, with an error in a change of 23%, against a bar of 9% and 39% for predicting no change", "least_change_taken_as_resolved": "26%"}, "mean bond length": {"bar": "missed, with an error in a change of 2.7% among films, against a bar of 2% and 22% for predicting no change", "least_change_taken_as_resolved": "4%"}, "mean coordination number": {"bar": "missed, with an error in a change of 13% (15% among films), against a bar of 10% and 69% for predicting no change", "least_change_taken_as_resolved": "17%"}}}, "atoms_in_the_cell": {"Al": 9, "Hf": 12, "La": 9, "O": 60, "Sr": 9}, "density_g_per_cm3": 6.256, "youngs_modulus_gpa": 96.107, "mean_coordination": 5.872, "mean_bond_length_angstrom": 2.26, "formation_energy_ev_per_atom": -3.527, "static_dielectric_constant": 16.773, "refractive_index": 1.928, "tauc_gap_ev": 5.141, "bulk_modulus_gpa": 92.248, "shear_modulus_gpa": 36.23, "electronic_dielectric_constant": 3.617, "hse06_gap_between_levels_at_gamma_ev": 4.761, "failures": [], "structure_from_the_learned_potential": {"cubic_cell_side_angstrom": 11.276, "positions_angstrom": {"Al": [[7.358, 6.122, 9.324], [4.788, 4.74, 9.079], [8.017, 1.265, 1.558], [5.494, 6.739, 2.925], [11.053, 1.718, 2.923], [5.275, 4.414, 4.408], [10.331, 8.89, 7.957], [3.683, 2.897, 6.817], [9.836, 5.608, 7.691]], "Hf": [[7.548, 10.442, 6.749], [10.371, 7.964, 5.201], [0.258, 4.249, 0.73], [1.056, 7.453, 2.833], [6.841, 7.417, 0.533], [5.026, 10.265, 1.224], [7.372, 6.718, 6.005], [2.397, 10.748, 3.201], [1.539, 3.975, 9.005], [1.692, 9.515, 10.658], [5.742, 4.277, 1.023], [2.481, 11.006, 7.281]], "La": [[5.071, 8.641, 8.798], [5.242, 1.515, 9.247], [10.558, 0.299, 5.579], [8.58, 4.698, 3.363], [4.461, 8.956, 5.084], [2.798, 3.659, 3.014], [8.55, 3.37, 10.541], [2.972, 6.311, 0.095], [5.377, 1.126, 3.94]], "O": [[2.098, 3.54, 7.062], [0.524, 11.051, 11.126], [0.898, 8.145, 0.875], [5.482, 3.709, 10.379], [11.182, 3.107, 10.273], [0.092, 8.635, 9.369], [0.953, 5.441, 10.588], [7.004, 5.846, 2.388], [6.807, 0.064, 2.131], [3.165, 1.349, 2.858], [4.228, 3.206, 5.161], [2.68, 10.694, 9.285], [0.474, 0.094, 3.083], [7.439, 2.95, 1.32], [9.097, 5.375, 9.265], [2.959, 10.18, 1.028], [6.075, 7.366, 4.55], [5.003, 3.604, 7.748], [9.205, 10.195, 8.196], [4.475, 10.45, 3.219], [9.574, 7.353, 7.218], [6.827, 4.784, 5.067], [9.432, 4.649, 6.278], [0.292, 5.36, 7.88], [2.949, 8.054, 9.928], [7.183, 5.624, 7.627], [5.002, 0.585, 0.07], [8.806, 6.817, 4.535], [3.643, 3.948, 1.019], [7.57, 2.151, 9.033], [5.769, 8.373, 2.193], [10.739, 8.605, 3.315], [5.746, 9.054, 11.04], [6.307, 10.712, 8.354], [6.66, 8.408, 6.876], [9.352, 1.336, 2.714], [9.83, 4.921, 1.286], [8.461, 8.457, 1.101], [0.196, 9.039, 6.589], [2.534, 10.806, 5.172], [0.787, 2.643, 1.805], [0.675, 0.558, 7.361], [7.741, 7.756, 9.892], [3.39, 9.074, 7.127], [9.028, 9.587, 5.408], [11.152, 2.427, 4.492], [0.587, 6.654, 4.709], [8.86, 0.776, 0.093], [5.489, 3.404, 2.953], [5.489, 6.337, 9.385], [2.757, 2.55, 9.55], [1.394, 5.523, 2.063], [7.279, 5.474, 11.094], [2.511, 8.599, 3.4], [6.209, 10.602, 5.226], [4.261, 5.687, 3.735], [3.862, 1.157, 7.113], [3.096, 5.286, 9.119], [8.414, 0.927, 6.237], [5.033, 6.249, 1.125]], "Sr": [[10.308, 10.236, 1.482], [10.105, 7.045, 10.886], [7.57, 3.22, 6.906], [10.627, 0.828, 9.399], [7.797, 10.243, 10.221], [7.688, 9.179, 3.409], [1.769, 7.307, 7.905], [2.555, 1.367, 0.271], [0.442, 4.382, 5.643]]}}, "structure_relaxed_by_dft": {"cubic_cell_side_angstrom": 11.263, "positions_angstrom": {"Al": [[7.355, 6.121, 9.325], [4.796, 4.74, 9.072], [8.003, 1.272, 1.579], [5.49, 6.735, 2.924], [11.048, 1.71, 2.911], [5.268, 4.405, 4.399], [10.315, 8.871, 7.954], [3.672, 2.892, 6.811], [9.819, 5.601, 7.681]], "Hf": [[7.538, 10.417, 6.746], [10.369, 7.966, 5.193], [0.27, 4.241, 0.718], [1.053, 7.436, 2.835], [6.828, 7.422, 0.525], [5.03, 10.269, 1.232], [7.378, 6.692, 6.003], [2.391, 10.715, 3.183], [1.534, 3.981, 8.99], [1.694, 9.5, 10.652], [5.745, 4.28, 1.03], [2.473, 10.987, 7.262]], "La": [[5.067, 8.635, 8.788], [5.233, 1.512, 9.231], [10.536, 0.309, 5.565], [8.586, 4.691, 3.357], [4.451, 8.932, 5.072], [2.801, 3.635, 3.002], [8.534, 3.361, 10.531], [2.973, 6.3, 0.09], [5.335, 1.121, 3.977]], "O": [[2.09, 3.541, 7.049], [0.509, 11.035, 11.111], [0.908, 8.132, 0.874], [5.523, 3.712, 10.359], [11.165, 3.101, 10.248], [0.093, 8.621, 9.367], [0.955, 5.437, 10.557], [6.987, 5.839, 2.387], [6.791, 0.067, 2.13], [3.152, 1.333, 2.846], [4.223, 3.192, 5.155], [2.677, 10.692, 9.272], [0.473, 0.083, 3.072], [7.443, 2.96, 1.346], [9.091, 5.376, 9.26], [2.951, 10.168, 1.029], [6.08, 7.35, 4.549], [4.996, 3.603, 7.737], [9.191, 10.18, 8.184], [4.467, 10.431, 3.214], [9.555, 7.342, 7.203], [6.816, 4.774, 5.066], [9.401, 4.662, 6.255], [0.284, 5.349, 7.865], [2.947, 8.054, 9.91], [7.16, 5.607, 7.637], [4.986, 0.6, 0.067], [8.803, 6.829, 4.53], [3.646, 3.964, 1.004], [7.595, 2.117, 9.011], [5.765, 8.372, 2.194], [10.742, 8.608, 3.311], [5.743, 9.068, 11.028], [6.293, 10.703, 8.35], [6.673, 8.391, 6.877], [9.343, 1.325, 2.728], [9.824, 4.894, 1.277], [8.455, 8.452, 1.116], [0.199, 9.028, 6.592], [2.528, 10.794, 5.163], [0.784, 2.626, 1.786], [0.664, 0.551, 7.35], [7.743, 7.759, 9.885], [3.385, 9.055, 7.116], [9.021, 9.587, 5.403], [11.165, 2.425, 4.475], [0.576, 6.638, 4.695], [8.849, 0.787, 0.112], [5.466, 3.395, 2.948], [5.49, 6.344, 9.407], [2.77, 2.564, 9.54], [1.374, 5.505, 2.055], [7.286, 5.48, 11.099], [2.52, 8.573, 3.389], [6.185, 10.591, 5.233], [4.258, 5.684, 3.736], [3.857, 1.155, 7.101], [3.103, 5.287, 9.094], [8.391, 0.93, 6.221], [5.03, 6.255, 1.125]], "Sr": [[10.284, 10.231, 1.479], [10.09, 7.039, 10.889], [7.546, 3.21, 6.889], [10.601, 0.823, 9.379], [7.784, 10.254, 10.21], [7.684, 9.168, 3.411], [1.772, 7.299, 7.898], [2.527, 1.348, 0.25], [0.435, 4.381, 5.624]]}}, "run_times": ["melt and quench on the learned potential PET-MAD-S 1.6, 6 runs (99 to 104 atoms): 7,711 to 14,585 s each on 4 vCPUs (AMD EPYC).", "r²SCAN+rVV10 relaxation in VASP, 6 runs (99 to 104 atoms): 375 to 3,462 s each on 16 vCPUs (AMD EPYC).", "r²SCAN response to a field in VASP, 4 runs (99 to 104 atoms): 1,702 to 3,296 s each on 16 vCPUs (AMD EPYC, Intel Xeon).", "r²SCAN+rVV10 force constants in VASP, 4 runs (99 to 104 atoms): 722 to 2,166 s each on 16 vCPUs (AMD EPYC, Intel Xeon).", "r²SCAN+rVV10 elastic constants in VASP, 6 runs (99 to 104 atoms): 1,193 to 5,064 s each on 16 vCPUs (AMD EPYC, Intel Xeon).", "HSE06 levels in VASP, 4 runs (99 to 104 atoms): 250 to 338 s each on 16 vCPUs (Intel Xeon).", "r²SCAN optical spectrum in VASP, 4 runs (99 to 104 atoms): 823 to 1,212 s each on 16 vCPUs (AMD EPYC, Intel Xeon).", "r²SCAN response to a field in VASP (again, by damped steps, as the Born charges had missed their sum rule) (101 atoms): 3,997 s on 16 vCPUs (AMD EPYC)."]}